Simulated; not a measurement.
{"formula": "SI2O6", "space_group": "C2/c", "property": "electronic permittivity and Born charges", "method": {"name": "HSE06 perturbation theory, with the ions held, on the structure from r²SCAN+rVV10", "program": "dft", "known_error": "In our tests of HSE06 on 19 crystals without moments, the electronic permittivity was typically 2% from the measured one, and at worst 35% too low."}, "notes": ["The indices and the reflectance, at normal incidence, hold well below the gap and above the vibrations, and the polarisability is by Clausius and Mossotti's relation. A single permittivity is a mean over directions, and the single index and the reflectance follow from the mean electronic permittivity. The principal indices are listed lowest first, and the birefringence is their spread.", "Tensors have x along a and y in the plane of a and b, and a Born tensor is that of the atom at its site's listed position, with a row for each direction of the field. An element's sites are numbered in the structure's order.", "The structure's stability wasn't tested in HSE06.", "The values leave out spin–orbit coupling.", "The remaining notes are on the crystal's structure and ground state.", "The gap in r²SCAN+rVV10 is typically 20 to 30% too narrow, by our tests."], "structure": {"cell": {"a": 15.198, "b": 4.681, "c": 9.826, "beta": 125.14}, "sites": [["S", "4e", 0, 0.1852, 0.25], ["I", "8f", 0.1635, 0.2898, 0.7531], ["O", "8f", 0.0215, 0.3615, 0.1471], ["O", "8f", 0.0947, 0.0025, 0.3686], ["O", "8f", 0.2159, 0.4902, 0.1417]], "relaxed_in": "r²SCAN+rVV10", "starting_structure": "a calculated one from the Materials Project"}, "values": {"electronic_permittivity": 4.38, "refractive_index": 2.09, "principal_refractive_indices": [1.654, 2.275, 2.285], "birefringence": 0.631, "reflectance_below_the_gap": 0.125, "electronic_polarisability_Å3_per_formula_unit": 18.1, "electronic_permittivity_tensor": [[5.22, 0, -0.1], [0, 5.17, 0], [-0.1, 0, 2.74]], "born_charges_e": [{"site": "S", "mean": 4.92, "tensor": [[6.6, 0, 0.55], [0, 5.9, 0], [0, 0, 2.27]]}, {"site": "I", "mean": 3.86, "tensor": [[5.13, -0.17, -0.26], [0.28, 4.88, -2.51], [-0.13, -0.71, 1.58]]}, {"site": "O1", "mean": -2.24, "tensor": [[-2.97, -1.82, 0.32], [-1.75, -2.75, 0.38], [0.08, 0.12, -1.0]]}, {"site": "O2", "mean": -2.26, "tensor": [[-3.04, 1.83, -0.5], [1.73, -2.66, 0.37], [-0.06, 0.11, -1.09]]}, {"site": "O3", "mean": -1.82, "tensor": [[-2.42, 1.28, 0.15], [2.26, -2.42, -0.09], [0.11, -0.03, -0.63]]}]}, "ground_state": {"method": "r²SCAN+rVV10", "program": "dft", "energy_above_hull_meV_per_atom": 0, "magnetic_order": "none"}, "notes_on_the_results": {"notes": ["Light that passes straight through the layers has indices of 2.275 and 2.284, which differ by 0.009."]}, "run_times": {"this_property": ["HSE06 single point (18 atoms, 24 k-points): 18 s on 16 vCPUs (AMD EPYC).", "HSE06 DFPT permittivity and Born charges with their ground state (18 atoms, 24 k-points, further k-points of its own for the field's response): 84 s on 16 vCPUs (AMD EPYC).", "Together these used 27 vCPU-minutes."]}}